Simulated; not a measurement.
{"formula": "In2TiO5", "space_group": "Pnma", "property": "Raman spectrum", "method": {"name": "harmonic modes at Γ, from force constants, Born charges and Raman tensors by perturbation theory in r²SCAN, with Placzek's formula for a powder's areas at 532 nm and 300 K, off resonance", "program": "The DFT code, with our own scripts for the modes, their symmetries and their areas", "known_error": "In our tests on 40 insulators, half of 110 measured Raman lines were met within 1.4%, and nine in ten within 7%; the line of largest area was the one that is measured strongest in 8 of 10 crystals (whose spectra we took from memory), and no efficiency was set against a measured one."}, "notes": ["Strongest means of largest area. Widths aren't calculated, and a narrow line may stand taller.", "Only a few kinds of bond are examined in naming a mode's motion, so it may also stretch others.", "The remaining notes are on the crystal's structure and ground state.", "The gap in r²SCAN is typically 20 to 30% too narrow, by our tests."], "caution": "Some of these results are doubtful; see the notes after them.", "values": {"lines_allowed_by_symmetry": 48, "strongest_line_cm-1": 725, "strongest_line_percent_of_area": 17, "strongest_line_efficiency_1e-9_per_cm_per_sr": 220, "total_efficiency_1e-9_per_cm_per_sr": 1300, "lines": [{"frequency_cm-1": 71, "symmetry": "Ag", "area_percent_of_strongest": 1, "kinetic_energy_and_motion": "In 76%, O 18%"}, {"frequency_cm-1": 78, "symmetry": "B1g", "area_percent_of_strongest": "<1", "kinetic_energy_and_motion": "In 83%, O 15%"}, {"frequency_cm-1": 93, "symmetry": "B2g", "area_percent_of_strongest": 1, "kinetic_energy_and_motion": "In 90%"}, {"frequency_cm-1": 95, "symmetry": "Ag", "area_percent_of_strongest": 8, "kinetic_energy_and_motion": "In 90%"}, {"frequency_cm-1": 99, "symmetry": "B3g", "area_percent_of_strongest": "<1", "kinetic_energy_and_motion": "In 91%"}, {"frequency_cm-1": 128, "symmetry": "B3g", "area_percent_of_strongest": "<1", "kinetic_energy_and_motion": "In 94%"}, {"frequency_cm-1": 132, "symmetry": "B2g", "area_percent_of_strongest": "<1", "kinetic_energy_and_motion": "In 70%, O 18%"}, {"frequency_cm-1": 134, "symmetry": "Ag", "area_percent_of_strongest": 32, "kinetic_energy_and_motion": "In 67%, O 26%"}, {"frequency_cm-1": 134, "symmetry": "B1g", "area_percent_of_strongest": "<1", "kinetic_energy_and_motion": "In 94%"}, {"frequency_cm-1": 139, "symmetry": "B2g", "area_percent_of_strongest": 5, "kinetic_energy_and_motion": "In 63%, Ti 26%"}, {"frequency_cm-1": 165, "symmetry": "Ag", "area_percent_of_strongest": 1, "kinetic_energy_and_motion": "In 66%, Ti 25%"}, {"frequency_cm-1": 165, "symmetry": "B2g", "area_percent_of_strongest": 2, "kinetic_energy_and_motion": "O 83%, In 16%"}, {"frequency_cm-1": 167, "symmetry": "Ag", "area_percent_of_strongest": 2, "kinetic_energy_and_motion": "O 75%"}, {"frequency_cm-1": 191, "symmetry": "B2g", "area_percent_of_strongest": 2, "kinetic_energy_and_motion": "O 50%, In 41%"}, {"frequency_cm-1": 215, "symmetry": "B3g", "area_percent_of_strongest": 33, "kinetic_energy_and_motion": "Ti 79%, O 20%"}, {"frequency_cm-1": 222, "symmetry": "B1g", "area_percent_of_strongest": 9, "kinetic_energy_and_motion": "Ti 77%"}, {"frequency_cm-1": 228, "symmetry": "Ag", "area_percent_of_strongest": 14, "kinetic_energy_and_motion": "O 72%, In 21%"}, {"frequency_cm-1": 253, "symmetry": "B2g", "area_percent_of_strongest": 7, "kinetic_energy_and_motion": "O 48%, In 38%"}, {"frequency_cm-1": 266, "symmetry": "Ag", "area_percent_of_strongest": 33, "kinetic_energy_and_motion": "Ti 50%, O 37%"}, {"frequency_cm-1": 267, "symmetry": "B2g", "area_percent_of_strongest": 8, "kinetic_energy_and_motion": "Ti 51%, O 35%"}, {"frequency_cm-1": 287, "symmetry": "Ag", "area_percent_of_strongest": 2, "kinetic_energy_and_motion": "Ti 47%, In 37%, O 16%"}, {"frequency_cm-1": 299, "symmetry": "B2g", "area_percent_of_strongest": 1, "kinetic_energy_and_motion": "In 50%, Ti 38%"}, {"frequency_cm-1": 312, "symmetry": "B1g", "area_percent_of_strongest": 5, "kinetic_energy_and_motion": "O 84%"}, {"frequency_cm-1": 324, "symmetry": "B3g", "area_percent_of_strongest": 5, "kinetic_energy_and_motion": "O 91%"}, {"frequency_cm-1": 325, "symmetry": "B1g", "area_percent_of_strongest": 9, "kinetic_energy_and_motion": "O 99%"}, {"frequency_cm-1": 354, "symmetry": "B3g", "area_percent_of_strongest": 59, "kinetic_energy_and_motion": "O 93%"}, {"frequency_cm-1": 368, "symmetry": "Ag", "area_percent_of_strongest": 12, "kinetic_energy_and_motion": "O 97%"}, {"frequency_cm-1": 372, "symmetry": "B3g", "area_percent_of_strongest": 2, "kinetic_energy_and_motion": "O 94%"}, {"frequency_cm-1": 383, "symmetry": "B2g", "area_percent_of_strongest": 3, "kinetic_energy_and_motion": "O 97%"}, {"frequency_cm-1": 392, "symmetry": "Ag", "area_percent_of_strongest": 30, "kinetic_energy_and_motion": "O 95%"}, {"frequency_cm-1": 393, "symmetry": "B1g", "area_percent_of_strongest": "<1", "kinetic_energy_and_motion": "O 97%"}, {"frequency_cm-1": 403, "symmetry": "B2g", "area_percent_of_strongest": "<1", "kinetic_energy_and_motion": "O 99%"}, {"frequency_cm-1": 413, "symmetry": "B3g", "area_percent_of_strongest": 4, "kinetic_energy_and_motion": "O 95%"}, {"frequency_cm-1": 423, "symmetry": "B1g", "area_percent_of_strongest": 5, "kinetic_energy_and_motion": "O 94%"}, {"frequency_cm-1": 452, "symmetry": "Ag", "area_percent_of_strongest": 88, "kinetic_energy_and_motion": "O 96%; stretches Ti–O"}, {"frequency_cm-1": 455, "symmetry": "Ag", "area_percent_of_strongest": 2, "kinetic_energy_and_motion": "O 94%"}, {"frequency_cm-1": 468, "symmetry": "B2g", "area_percent_of_strongest": "<1", "kinetic_energy_and_motion": "O 92%"}, {"frequency_cm-1": 508, "symmetry": "B2g", "area_percent_of_strongest": 5, "kinetic_energy_and_motion": "O 94%"}, {"frequency_cm-1": 515, "symmetry": "Ag", "area_percent_of_strongest": 7, "kinetic_energy_and_motion": "O 84%"}, {"frequency_cm-1": 521, "symmetry": "B2g", "area_percent_of_strongest": 2, "kinetic_energy_and_motion": "O 85%"}, {"frequency_cm-1": 549, "symmetry": "Ag", "area_percent_of_strongest": 1, "kinetic_energy_and_motion": "O 94%"}, {"frequency_cm-1": 569, "symmetry": "B2g", "area_percent_of_strongest": "<1", "kinetic_energy_and_motion": "O 90%; stretches Ti–O"}, {"frequency_cm-1": 604, "symmetry": "Ag", "area_percent_of_strongest": 4, "kinetic_energy_and_motion": "O 96%"}, {"frequency_cm-1": 624, "symmetry": "B2g", "area_percent_of_strongest": 1, "kinetic_energy_and_motion": "O 99%; stretches Ti–O"}, {"frequency_cm-1": 725, "symmetry": "B3g", "area_percent_of_strongest": 100, "kinetic_energy_and_motion": "O 93%; stretches Ti–O"}, {"frequency_cm-1": 725, "symmetry": "B1g", "area_percent_of_strongest": 31, "kinetic_energy_and_motion": "O 93%; stretches Ti–O"}, {"frequency_cm-1": 789, "symmetry": "Ag", "area_percent_of_strongest": 58, "kinetic_energy_and_motion": "O 82%, Ti 17%; stretches Ti–O"}, {"frequency_cm-1": 812, "symmetry": "B2g", "area_percent_of_strongest": 3, "kinetic_energy_and_motion": "O 81%, Ti 18%; stretches Ti–O"}], "optical_modes_by_where_symmetry_allows_them": {"Raman": "16Ag + 8B1g + 16B2g + 8B3g", "infrared": "15B1u + 7B2u + 15B3u", "neither Raman nor infrared": "8Au"}, "mean_electronic_permittivity": 4.97}, "structure": {"cell": {"a": 7.277, "b": 3.5, "c": 14.955}, "sites": [["In", "4c", 0.0999, 0.25, 0.0835], ["In", "4c", 0.1725, 0.25, 0.7395], ["Ti", "4c", 0.1088, 0.25, 0.4222], ["O", "4c", 0.2411, 0.25, 0.3195], ["O", "4c", 0.3464, 0.25, 0.4957], ["O", "4c", 0.3714, 0.25, 0.1487], ["O", "4c", 0.4264, 0.25, 0.9545], ["O", "4c", 0.4391, 0.25, 0.6756]], "relaxed_in": "r²SCAN", "starting_structure": "a calculated one from the Materials Project"}, "ground_state": {"method": "r²SCAN", "program": "dft", "energy_above_hull_meV_per_atom": 0, "magnetic_order": "none"}, "notes_on_the_results": {"notes": ["The line at 452 cm⁻¹ is 88% as strong as the strongest, so a small error could make them change places.", "A spectrum might not resolve the strongest and the line at 725.0 cm⁻¹. As one line, they would have an efficiency of 283 × 10⁻⁹ per cm and steradian, but only vibrations that symmetry makes equal count as one line here.", "In the vibration at 725 cm⁻¹, with the largest move of an atom taken as 0.1 Å, the first-order changes of length include −0.11 to +0.11 Å for Ti–O (1.81 to 2.05 Å long, and changing most at 1.83).", "With a least direct gap of only 2.77 eV in r²SCAN, the Raman strengths are rough, and in our test a gap of 1.2 eV gave ZnO the wrong strongest line. They grow fast as a gap narrows, so any error in the gap shows in them, and a laser of 2.33 eV that is near the real gap, or above it, gives other strengths, by resonance.", "A separate calculation of its harmonic spectrum, by frozen waves, found no imaginary mode at its own wavevectors."]}, "run_times": {"this_property": ["r²SCAN DFPT Γ-point phonons, permittivity and Born charges with their ground state (32 atoms, 42 k-points, further k-points of its own for the field's response): 1.8 min on 16 vCPUs (AMD EPYC).", "r²SCAN DFPT Raman tensors and χ⁽²⁾ with their ground state (32 atoms, 56 k-points, further k-points of its own for the field's response): 3.8 min on 16 vCPUs (AMD EPYC).", "Together these used 90 vCPU-minutes."]}}